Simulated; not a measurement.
{"formula": "LaPdAu2", "space_group": "Pmmn", "property": "relaxed structure and formation energy", "method": {"name": "r²SCAN", "program": "dft", "known_error": "On alloys and other crystals with few anions or none in our tests, it missed measured formation enthalpies by 0.05 eV per atom and volumes by 1.5% on average. Its competing phases and elements may have used any of our builds. Put on one zero, their energies agreed within 0.13 meV per atom in nine of ten, but about one magnetic run in fifty ended in another state."}, "notes": ["DFT took every step of the relaxation. No distortion of lower symmetry was looked for, except any that an order of spins or orbitals brings, so the crystal may be unstable against one.", "The values with spin–orbit coupling rest on a further run, with no atom moved. All the others leave it out.", "The hull is built from a list of measured and predicted phases of these elements, in the same method. Most of those were relaxed by a learned potential and then loosely by DFT, which in a few left the potential's cell as it was.", "In our tests the cohesive energies of 22 transition metals missed by 0.4 eV per atom on average, and a compound carries its elements' errors in proportion.", "The states at the Fermi level are averaged over about 0.1 eV.", "The formation energy is relative to double hcp La, fcc Pd (ferromagnetic in r²SCAN, unlike the real metal; the moments lower that metal by about 10 meV per Pd atom) and fcc Au."], "caution": "Some of these results are doubtful; see the notes after them.", "structure": {"origin_choice": 2, "cell": {"a": 5.229, "b": 5.663, "c": 5.642}, "sites": [["La", "2a", 0.25, 0.25, 0.1522], ["Pd", "2b", 0.25, 0.75, 0.2082], ["Au", "4e", 0.25, 0.5006, 0.6625]], "relaxed_in": "r²SCAN", "before_relaxation": {"source": "a calculated one from the Alexandria database", "space_group": "Pmmn", "origin_choice": 2, "cell": {"a": 5.258, "b": 5.729, "c": 5.628}, "sites": [["La", "2a", 0.25, 0.25, 0.1533], ["Pd", "2b", 0.25, 0.75, 0.1968], ["Au", "4e", 0.25, 0.5013, 0.6627]]}}, "values": {"formation_energy_eV_per_atom": -0.745, "energy_above_hull_meV_per_atom": 69, "cohesive_energy_eV_per_atom": 4.46, "band_gap_eV": 0.0, "states_at_fermi_level_per_eV_per_atom": 0.34, "unenhanced_sommerfeld_coefficient_mJ_per_K2_per_mol_of_atoms": 0.81, "density_g_per_cm3": 12.71, "volume_Å3_per_atom": 20.89, "magnetic_order": "none", "formation_energy_with_spin_orbit_eV_per_atom": -0.746, "band_gap_with_spin_orbit_eV": 0.0, "states_at_fermi_level_with_spin_orbit_per_eV_per_atom": 0.35, "dimensions_of_bonding": 3, "is_polar": false, "nearest_neighbours_Å": {"Au–Au": 2.82, "La–Pd": 2.85}, "neighbours": {"La": "4 Pd (2 at 2.85 and 2 at 3.31 Å) and 8 Au (2 at 3.11, 4 at 3.15 and 2 at 3.21 Å) [anticuboctahedron]", "Pd": "4 La (2 at 2.85 and 2 at 3.31 Å) and 8 Au (2 at 2.93, 4 at 3.06 and 2 at 3.39 Å) [anticuboctahedron]", "Au": "4 Au (1 at 2.82, 1 at 2.84 and 2 at 3.19 Å), 4 Pd (1 at 2.93, 2 at 3.06 and 1 at 3.39 Å) and 4 La (1 at 3.11, 2 at 3.15 and 1 at 3.21 Å) [anticuboctahedron]"}, "lowest_mixture_of_other_formulas": [{"formula": "La2Pd3Au4", "space_group": "Fmmm", "share_of_atoms": 0.75, "formation_energy_eV_per_atom": -0.778, "structure_is_from": "Alexandria"}, {"formula": "LaAu2", "space_group": "Imma", "share_of_atoms": 0.25, "formation_energy_eV_per_atom": -0.883, "structure_is_from": "the Materials Project"}], "energy_above_that_mixture_meV_per_atom": 59}, "notes_on_the_results": {"notes": ["Started from a learned potential's guess instead, DFT relaxes the crystal into another form, which isn't clearly lower.", "The crystal lies 69 meV per atom above another structure of this formula, one from Alexandria in space group Cmcm. That structure has a formation energy of −0.814 eV per atom and 21.3 Å³ per atom, and is listed with 8 atoms in its primitive cell. On its own mesh of k-points, that structure's gap is zero in r²SCAN.", "No lower state came from starting with parallel spins."]}, "run_times": {"relaxation_and_ground_state": ["The learned potential PET-MAD, first guess at the structure, which DFT may not use (8 atoms): 11 s on 4 vCPUs (Intel Xeon).", "r²SCAN single point, 13 runs (8 atoms): from 10 s (48 k-points, spin-polarised) to 29 s (560 k-points) on 4 vCPUs, summing to 4.1 min.", "r²SCAN single point, 4 runs (16 atoms, 96 k-points, spin-polarised, light settings): 8 to 29 s each on 16 vCPUs, summing to 62 s.", "r²SCAN relaxation, 3 runs (8 atoms): from 15 s (240 k-points, 5 steps) to 32 s (560 k-points, 5 steps) on 16 vCPUs (Intel Xeon), summing to 66 s.", "r²SCAN relaxation (8 atoms, 96 k-points, 4 steps): 19 s on 4 vCPUs (Intel Xeon).", "r²SCAN single point with band energies (8 atoms, 250 k-points, bands at 250 k-points): 12 s on 16 vCPUs (Intel Xeon).", "r²SCAN single point with density of states (8 atoms, 108 k-points, 864-point k-mesh for the density of states): 17 s on 4 vCPUs (Intel Xeon).", "r²SCAN+SOC single point with density of states (8 atoms, 108 k-points, 864-point k-mesh for the density of states): 36 s on 16 vCPUs (Intel Xeon).", "Together these used 66 vCPU-minutes."]}}